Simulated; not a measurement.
{"formula": "SrNb2Ir2", "space_group": "I4/mmm", "property": "orbital make-up of the electronic states", "method": {"name": "r²SCAN, with Löwdin's projections of the states", "program": "our DFT code", "known_error": "In our tests on 61 crystals, our DFT code and VASP agreed within 0.05 eV on a centre and 1 point on a share nine times in ten, but another choice of orbitals often changes a share by 10 to 60% of itself, and typically moves a centre by 0.1 eV, or by 0.3 for an early metal's d and 0.7 for a metal's p."}, "notes": ["Our DFT code projects the states on free atoms' orbitals, made orthogonal by Löwdin's method, and our own script averages over energy, so counts and shares are approximate.", "A shell's centre is the mean energy of the middle 80% of its filled states, over all its element's atoms, and its marks are the means around their 10% and 90% points. Its count includes its share of the bonds, so a formally empty shell has one too.", "Energies are from the Fermi level, and states are counted down to −12 eV, or −17 for Nb 4d. A shell may have gaps between its marks, so its centre is a mean and needn't be a level. Weight in a distant band can pull a mark far out, and the centre too.", "Densities of states are of both spins, and are converged to about 5%, except beside narrow peaks and in dips. Those at the Fermi level are averaged over about 0.1 eV, so beside a steep edge they take in its tail.", "The rest of the states lies in shells that aren't named, such as most elements' outer s, or in no orbital, as between the atoms. Most metals' empty p shells aren't projected on, so their neighbours' counts and shares take in part of that weight.", "The empty d shell of Sr is projected on for the shares, and not for the counts.", "The d shell of Sr is wide enough to take in part of the neighbours' states, so its weight at the Fermi level can be too high.", "These states are calculated without spin–orbit coupling, which would split Ir 5d."], "values": {"filled_shells": {"Nb 4d": {"electrons_per_atom": 4.3, "centre_eV": -2.81, "lower_mark_eV": -4.7, "upper_mark_eV": -0.6}, "Ir 5d": {"electrons_per_atom": 7.9, "centre_eV": -3.63, "lower_mark_eV": -4.6, "upper_mark_eV": -2.1}}, "states_at_the_fermi_level_per_eV_per_atom": 0.52, "mean_states_per_eV_per_atom_in_ranges_from_the_fermi_level": {"−1.5 to 0 eV": 0.61, "−0.3 to 0 eV": 0.33, "0 to 0.3 eV": 0.64, "0 to 1.5 eV": 1.01}, "shares_at_the_fermi_level_percent": {"Nb 4d": 52, "Sr 4d": 17, "Ir 5d": 14, "the rest": 17}, "states_at_the_fermi_level_per_eV_per_atom_of_its_element": {"Sr 4d": 0.44, "Nb 4d": 0.68, "Ir 5d": 0.18}}, "structure": {"cell": {"a": 4.498, "c": 10.524}, "sites": [["Sr", "2a", 0, 0, 0], ["Nb", "4d", 0, 0.5, 0.25], ["Ir", "4e", 0, 0, 0.3719]], "relaxed_in": "r²SCAN", "starting_structure": "a calculated one from the Alexandria database"}, "ground_state": {"method": "r²SCAN", "program": "our DFT code", "energy_above_hull_meV_per_atom": 0, "magnetic_order": "none"}, "notes_on_the_results": {"notes": ["Within 1.5 eV of the Fermi level the density of states, per eV and atom and averaged over about 0.1 eV, is highest (1.90) at +1.30 eV. Within 1.5 eV of the Fermi level it is lowest (0.23) at −0.25 eV."]}, "run_times": {"this_property": ["Our DFT code, r²SCAN single point with density of states, 2 runs (5 atoms, 9×9×9 k-mesh, 16×16×16 k-mesh for the density of states): 40 to 41 s each on 4 vCPUs (AMD EPYC).", "Of these, the runs added for the analysis of the shells (methods run: r²SCAN) used 2.7 vCPU-minutes.", "Of these, the runs added for the analysis of the Fermi level (methods run: r²SCAN) used 2.7 vCPU-minutes.", "A calculation may also rest on runs that weren't added for it."]}}